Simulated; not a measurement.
{"formula": "Ti3RhIr2Ga3", "space_group": "P-62m", "property": "Mössbauer parameters", "of": {"nucleus": "193Ir"}, "method": {"name": "r²SCAN", "program": "dft", "known_error": "These runs use's own PAW data, which differ from the ground state's."}, "notes": ["Spin–orbit coupling is left out, which can move the gradients at and beside Ir. In our tests it moved some heavy elements' by next to nothing, and Bi's in Bi₂Se₃ by over half."], "values": {"sites": {"Ir": {"isomer_shift_mm_per_s": 1.11, "quadrupole_splitting_mm_per_s": 3.49, "Vzz_1e21_V_per_m2": 22.6, "asymmetry": 0, "Vzz_axis": "along c"}}}, "structure": {"cell": {"a": 7.227, "c": 2.965}, "sites": [["Ti", "3f", 0.3807, 0, 0], ["Rh", "1a", 0, 0, 0], ["Ir", "2d", "1/3", "2/3", 0.5], ["Ga", "3g", 0.7133, 0, 0.5]], "relaxed_in": "r²SCAN", "starting_structure": "a calculated one from the Open Quantum Materials Database"}, "ground_state": {"method": "r²SCAN", "program": "dft", "energy_above_hull_meV_per_atom": 0, "magnetic_order": "none"}, "notes_on_the_results": {"notes": ["The parameters are for atoms at rest. Velocities are for the γ ray of 73 keV. The splitting has the sign of eQVzz, for the ground level's tabulated quadrupole moment Q of +751 mb (Stone, IAEA, INDC(NDS)-0833, 2021).", "By Löwdin's projections in the DFT code, Ir's d orbitals hold 7.97 electrons, and dxy + dx²−y² − (dxz + dyz)/2 − dz² is +0.09, with z along the axis of Vzz. These counts move charge from anions to cations, so they compare only between sites with like neighbours, and to about 0.03 electron. A positive imbalance makes Vzz more positive, but uneven p orbitals, which aren't counted, often outweigh it.", "The isomer shift is against Ir metal, from the density at the nucleus by a straight line that is fitted to the measured shifts of 7 sites. So few sites make the known error itself unsure, and five of them are complex ions, which we calculated in salts of our own choice."]}, "run_times": {"this_property": ["r²SCAN single point with electric field gradients (9 atoms, 3,888 k-points): 1.7 min on 4 vCPUs (Intel Xeon).", "r²SCAN single point with electric field gradients on a coarser k-mesh as a check (9 atoms, 1,701 k-points): 82 s on 4 vCPUs (Intel Xeon).", "r²SCAN single point (9 atoms, 833 k-points): 32 s on 4 vCPUs (AMD EPYC).", "Together these used 15 vCPU-minutes."]}}